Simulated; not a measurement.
{"reaction": "GeMe3(NEt2) → GeMe3 + NEt2", "what": "Loss of NEt2 from (diethylamino)trimethylgermane as a radical, in the gas", "ligands": {"Me": "methyl", "NEt2": "diethylamido"}, "about": "Each species is calculated as one uncharged molecule in vacuum, in its lowest form found, whatever its form in a real solid, liquid or vapour. Molecules are chosen to fill series, and some have never been made.", "series": ["Loss of NEt2 from MMe3(NEt2) as a radical, in the gas", "Loss of X from GeMe3X as a radical, in the gas", "Loss of NEt2 from Ge(NEt2)Z3 as a radical, in the gas"], "method": {"program": "The DFT code, in Gaussian basis sets, with all electrons and scalar relativity (X2C).", "structures": "Shapes, conformers and spins were searched with the learned potential OrbMol-v2. The lowest few of each spin were then relaxed in PBE0-D3(BJ), which also gave the harmonic vibrations. That used x2c-TZVPPall on C and H, and the energies' basis on other atoms.", "energies": "Single points on those structures, each with a search for lower electronic states, in x2c-TZVPPall (quadruple zeta from K on) with added diffuse functions, and with no counterpoise correction. Open shells are unrestricted, and so is a singlet where that lowers it. Each species has the spin that is lowest in ωB97M-V, which is the main method. ωB97M(2) is a double hybrid.", "CCSD(T)": "On restricted Hartree–Fock orbitals, in x2c-TZVPPall, plus MP2's change on going to x2c-QZVPPall with added diffuse functions. Hf to Hg instead have cc-pwCVTZ-PP and cc-pwCVQZ-PP, with core potentials. The valence is correlated, with any shells just under it, and the rest is frozen. It isn't extrapolated to a complete basis.", "thermal_terms": "An ideal gas at 1 bar, of rigid rotors with PBE0-D3(BJ)'s unscaled harmonic vibrations. The entropy of modes under about 100 cm⁻¹ is damped by Grimme's formula. Only one conformer counts, so entropies and free energies of floppy molecules are rough. All the methods share these terms, and the spin–orbit shift.", "charges_and_bond_orders": "Intrinsic charges and spin populations come from the DFT code's own form of intrinsic atomic orbitals, and bond orders are Wiberg–Mayer indices in similar orbitals.", "spin_orbit_coupling": "Only degenerate radicals' first-order lowering is counted, from their PBE0 orbitals, or for a free atom from the DFT code's built-in PBE atom."}, "check_against_measurements": "This reaction counts as unchecked, as the check had too few cases like it. On 36 measured main-group bond enthalpies (nearly all to H, halogens or alkyls, and none of them to Ga or In), ωB97M-V is off by a mean of 10 kJ/mol (3.1%), and passes the marks that were set beforehand.", "check_of_the_search": "Of 139 random reactions that were searched again, with 2.5 times the effort and other random starts, 0 of 263 species and 2 of 32 saddles came out over 4 kJ/mol lower. The largest fall in a barrier was 41 kJ/mol (13%). The reaction enthalpies moved by a mean of 0.1 kJ/mol (0.04%). That leaves out 1 whose repeat hadn't ended.", "products_less_reactants": {"enthalpy_at_298_K_kJ_per_mol": {"ωB97M-V": 308.4, "PBE0-D3(BJ)": 294.1, "r²SCAN-D4": 279.0, "ωB97M(2)": 318.9, "CCSD(T)": 319.8}, "agreement": "The 5 values agree on its sign. They span 41 kJ/mol, or 13% of ωB97M-V's.", "its_parts_kJ_per_mol": {"ωB97M-V electronic energy": 321.7, "spin–orbit shift": 0.0, "PBE0-D3(BJ) zero-point energy": -15.3, "heating to 298 K": 2.0}, "PBE0-D3(BJ)_entropy_at_298_K_J_per_mol_K": 188, "ωB97M-V_Gibbs_energy_at_1_bar_kJ_per_mol": {"298 K": 252, "500 K": 214, "700 K": 176}, "D3(BJ)_dispersion's_part_of_PBE0's_value_kJ_per_mol": 22.6}, "the_broken_bond_in_PBE0-D3(BJ)": {"ligand": "NEt2", "distances_Å": {"Ge–N": 1.843}, "bond_order": 0.84, "relaxed_force_constant_N_per_m": 310, "ligand's_intrinsic_charge_e": -0.33, "ligand's_Bader_charge_e": -0.57, "electronic_energy_to_part_the_unrelaxed_fragments_kJ_per_mol": 324, "their_relaxation_afterwards_kJ_per_mol": {"the rest": -1, "the ligand": -17}}, "ceilings_on_the_rate": {"method": "A rough ceiling, as no path was searched: the equilibrium constant, times the rate at which the two products would rejoin if every collision of hard spheres 5 Å across did so, and at most kT/h. A barrier to rejoining, a change of spin or the need to line up makes the real rate lower, perhaps by powers of ten. It's the forward rate alone, in the high-pressure limit, so a small molecule at a reactor's pressure can be far slower, and a surface far faster. The rates aren't checked against measurements, and an error of 10 kJ/mol changes one 8-fold at 300 °C. The methods share their entropies, whose error can be tenfold too, and isn't in the spread.", "200 °C": {"log10_of_the_rate_per_s": {"ωB97M-V": -14.4, "PBE0-D3(BJ)": -12.8, "r²SCAN-D4": -11.2, "ωB97M(2)": -15.6, "CCSD(T)": -15.7}, "spread_across_methods_in_powers_of_ten": 4.5, "in_ωB97M-V": {"set_by": "the products' parting", "ΔH_kJ_per_mol": 307, "log10_of_the_prefactor_of_exp(−ΔH/RT)_per_s": 19.5}}, "300 °C": {"log10_of_the_rate_per_s": {"ωB97M-V": -8.5, "PBE0-D3(BJ)": -7.2, "r²SCAN-D4": -5.8, "ωB97M(2)": -9.4, "CCSD(T)": -9.5}, "spread_across_methods_in_powers_of_ten": 3.7, "in_ωB97M-V": {"set_by": "the products' parting", "ΔH_kJ_per_mol": 306, "log10_of_the_prefactor_of_exp(−ΔH/RT)_per_s": 19.4}}, "400 °C": {"log10_of_the_rate_per_s": {"ωB97M-V": -4.3, "PBE0-D3(BJ)": -3.2, "r²SCAN-D4": -2.1, "ωB97M(2)": -5.1, "CCSD(T)": -5.2}, "spread_across_methods_in_powers_of_ten": 3.2, "in_ωB97M-V": {"set_by": "the products' parting", "ΔH_kJ_per_mol": 305, "log10_of_the_prefactor_of_exp(−ΔH/RT)_per_s": 19.3}}}, "species": [{"species": "GeMe3(NEt2)", "name": "(diethylamino)trimethylgermane", "formula": "C7H19GeN", "spin": "singlet", "starts_relaxed": {"by the learned potential": 36, "by DFT, until clearly higher": 3}, "in_PBE0-D3(BJ)": {"bonds_to_the_centre": [{"ligand": "Me", "count": 2, "distances_Å": {"Ge–C": 1.947}, "bond_order": 0.9, "relaxed_force_constant_N_per_m": 259, "ligand's_intrinsic_charge_e": -0.25}, {"ligand": "Me", "count": 1, "distances_Å": {"Ge–C": 1.957}, "bond_order": 0.87, "relaxed_force_constant_N_per_m": 246, "ligand's_intrinsic_charge_e": -0.27}, {"ligand": "NEt2", "count": 1, "distances_Å": {"Ge–N": 1.843}, "bond_order": 0.84, "relaxed_force_constant_N_per_m": 310, "ligand's_intrinsic_charge_e": -0.33}], "angles_degrees": {"C–Ge–C": [109, 110, 111], "C–Ge–N": [107, 112]}, "centre's_charge_e": {"intrinsic": 1.1, "Bader": 1.76}, "dipole_moment_D": 0.45, "highest_filled_level_eV": -5.72, "orbital_gap_eV": 5.45, "zero_point_energy_kJ_per_mol": 652.9, "entropy_at_298_K_J_per_mol_K": 504, "strongest_harmonic_infrared_bands_[cm⁻¹,km/mol]": [[835, 147], [1227, 101], [1401, 68], [3044, 76], [3117, 108]], "atoms_Å": "Ge 0.000 0.000 0.000; C -0.889 -1.730 0.089; H -0.994 -2.051 1.126; H -1.879 -1.665 -0.363; H -0.315 -2.488 -0.446; C -1.073 1.388 0.840; H -1.259 1.123 1.882; H -2.032 1.489 0.332; H -0.561 2.350 0.818; C 1.747 -0.137 0.871; H 2.250 0.831 0.884; H 2.381 -0.847 0.339; H 1.633 -0.484 1.900; C 1.447 2.578 -1.853; C 0.172 1.816 -2.196; N 0.151 0.429 -1.786; C 0.895 -0.472 -2.641; C 0.114 -0.899 -3.875; H 1.415 3.596 -2.251; H 2.329 2.086 -2.267; H 1.581 2.646 -0.771; H -0.683 2.330 -1.746; H 0.004 1.865 -3.278; H 1.163 -1.369 -2.072; H 1.854 -0.030 -2.952; H -0.178 -0.036 -4.476; H 0.711 -1.560 -4.508; H -0.797 -1.425 -3.582"}}, {"species": "GeMe3", "name": "trimethylgermanium", "formula": "C3H9Ge", "spin": "doublet", "⟨S²⟩_in_ωB97M-V": 0.751, "starts_relaxed": {"by the learned potential": 16, "by DFT, until clearly higher": 1}, "in_PBE0-D3(BJ)": {"bonds_to_the_centre": [{"ligand": "Me", "count": 3, "distances_Å": {"Ge–C": 1.962}, "bond_order": 0.94, "relaxed_force_constant_N_per_m": 238, "ligand's_intrinsic_charge_e": -0.24}], "angles_degrees": {"C–Ge–C": [110]}, "centre's_charge_e": {"intrinsic": 0.71, "Bader": 1.12}, "centre's_intrinsic_spin_population": 0.85, "dipole_moment_D": 0.63, "highest_filled_level_eV": -5.24, "orbital_gap_eV": 3.33, "zero_point_energy_kJ_per_mol": 285.1, "entropy_at_298_K_J_per_mol_K": 354, "strongest_harmonic_infrared_bands_[cm⁻¹,km/mol]": [[592, 64], [840, 120], [3043, 33], [3132, 24], [3158, 20]], "atoms_Å": "Ge 0.000 0.000 0.000; C 1.305 0.403 -1.408; H 0.815 0.469 -2.379; H 1.784 1.363 -1.193; H 2.074 -0.368 -1.454; C -1.364 1.409 0.058; H -0.885 2.368 0.274; H -2.096 1.201 0.838; H -1.881 1.484 -0.898; C 0.912 -0.106 1.733; H 1.391 0.853 1.950; H 1.676 -0.882 1.718; H 0.201 -0.328 2.529"}}, {"species": "NEt2", "name": "diethylaminyl radical", "formula": "C4H10N", "smiles": "CC[N]CC", "spin": "doublet", "⟨S²⟩_in_ωB97M-V": 0.754}], "run_times": ["search over shapes, conformers and spins, with the learned potential OrbMol-v2, 3 runs (13 to 28 atoms): 29 to 502 s each on 4 vCPUs (AMD EPYC).", "PBE0-D3(BJ) relaxations and vibrations, in the DFT code (28 atoms): 289 s on 16 vCPUs (AMD EPYC).", "single points in four functionals, with PBE0's charges and bond orders, in the DFT code (28 atoms): 120 s on 16 vCPUs (AMD EPYC).", "PBE0-D3(BJ) relaxations and vibrations, in the DFT code, 2 runs (13 to 15 atoms): 48 to 67 s each on 4 vCPUs (AMD EPYC).", "single points in four functionals, with PBE0's charges and bond orders, in the DFT code, 2 runs (13 to 15 atoms): 63 to 64 s each on 4 vCPUs (AMD EPYC).", "CCSD(T) in a triple-zeta basis, and MP2 in a quadruple-zeta one, in the DFT code (28 atoms): 35 s on one H200.", "CCSD(T) in a triple-zeta basis, and MP2 in a quadruple-zeta one, in the DFT code, 2 runs (13 to 15 atoms): 96 to 129 s each on 16 vCPUs (AMD EPYC).", "PBE0-D3(BJ) single points of the two unrelaxed fragments, in the DFT code (13 atoms): 10 s on 8 vCPUs (AMD EPYC)."]}